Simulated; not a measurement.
{"material": "amorphous SiO₂/largely crystalline HfO₂ with an oxide layer of 50% Li and 50% Mg", "family": "dipole layers between amorphous silica and largely crystalline hafnia", "design": {"dopant": "Li", "codopant": "Mg", "share": 50}, "added_cations_1e14_per_cm2": {"Li": 3.63, "Mg": 3.63}, "method": "Learned potentials made this structure. NEP89 quenched the two films, and PET-MAD relaxed them, and then, with every mass set to 25 u, melted the middle of the stack at 5000 K, held it at 3200 K for 4.5 ps, cooled it to 1400 K in 9 ps and then to 100 K, and relaxed it. r²SCAN at 500 eV (PAW, Γ point, dipole correction) then relaxed it for up to 12 steps, towards 0.12 eV/Å. Atoms tagged 0 stayed where the potentials put them, and those tagged 2 moved as one body. The undoped stacks' and crystalline oxides' values were calculated beforehand in the DFT code, with the same PAW files. A threshold shift is the vacuum step of a blank, which is the same stack with a layer of HfO₂, less this stack's.", "check_against_measurements": "This method missed its check: for six elements, differences between mean shifts were 0.32 V off, where 0.25 was allowed and predicting no change gives 0.44. That supports a large change's direction, and not its size. The other quantities are unchecked. No measured shift was compared for Li.", "limits": "There is no silicon channel, gate metal or fixed charge, and the layer was put at the interface by hand. The potentials have no explicit long-range electrostatics. PET-MAD's energies favour large dipoles more than r²SCAN's do, so it probably exaggerates differences between layers. The slab's free faces can set its gap. The melt's height is fixed by an assumed volume for each oxide, which the added thickness mostly repeats.", "note": "This is one small glass. Its step scatters from glass to glass by 0.6 to 1.2 V, depending on the layer, so only the mean of many is a prediction. A state's shares are as the DFT code divides it among the atoms, and another division would give other shares.", "zero_of_the_shifts": "The blank only adds HfO₂ to HfO₂, which should shift nothing, yet its vacuum step lies 0.26 ± 0.05 V from that of the stack with no layer, for an unknown cause. So the zero of these shifts is unsure by about that much, and those from the blank were mostly more negative than the measured ones.", "threshold_shift_of_all_cells_V": {"mean": -0.678, "standard_error": 0.085, "cells": 128, "mean_from_the_stack_with_no_layer": -0.414}, "r2SCAN": {"vacuum_step_hafnia_less_silica_eV": -1.839, "slab_gap_eV": 4.157, "highest_filled_state_shares": {"O": 0.95, "Si": 0.03, "Hf": 0.0, "Li": 0.0, "Mg": 0.01}, "lowest_empty_state_shares": {"O": 0.4, "Si": 0.0, "Hf": 0.6, "Li": 0.0, "Mg": 0.0}, "threshold_shift_V": 0.841, "largest_force_left_eV_per_angstrom": 0.091, "dopants": {"Li": {"effective_coordination_number": 2.89, "oxygen_bond_angstrom": 1.934, "share_of_its_oxygens_on_Si": 0.33, "share_of_its_oxygens_on_Hf": 0.75}, "Mg": {"effective_coordination_number": 4.14, "oxygen_bond_angstrom": 2.024, "share_of_its_oxygens_on_Si": 0.58, "share_of_its_oxygens_on_Hf": 0.42}}, "Si_O_Si_bridges": 44, "oxygens_on_one_Si": 9, "O_O_bonds": 0}, "structure_from_the_learned_potentials": {"cell_angstrom": [10.5, 10.5, 28.0], "elements": "O O Si Si Si Si O Si O O O Si O O O O O O O O Si Si Si Si O O O O O O O Si O O O O O O Si O Si O O O Si Si Si Si O O Si Si Si O O O Si O O O O O O Si Si Si O O O O O O Hf O O O Hf O Hf O O Hf Hf O Hf O O O O Hf O Hf Hf O O O O O O O O O O O O O O O O Hf O O Hf Hf O Hf O O O O Hf Hf Hf O Hf Hf Hf Hf O O O O O O Hf O O O O Hf Hf O O Hf Li Mg Mg O Mg Li Li O O Mg O O Li O", "tags": "01000011111001110101001001000010001001101101101111101111101100010011000011211122222122212221112211222121211111121222211212121221121122211211212111111111111111", "positions_angstrom": [[1.488, 1.186, 7.035], [3.96, 1.51, 10.083], [5.208, 3.607, 6.379], [2.001, 6.512, 8.6], [0.108, 1.765, 7.73], [2.524, 10.424, 6.809], [10.181, 2.706, 12.17], [7.078, 9.898, 15.341], [3.945, 3.95, 11.701], [9.632, 9.249, 10.403], [6.892, 2.929, 12.694], [10.142, 4.735, 8.029], [2.964, 9.984, 8.328], [7.001, 8.745, 10.828], [4.602, 9.461, 10.184], [7.996, 8.621, 14.892], [0.076, 7.246, 5.236], [10.123, 7.05, 14.125], [6.92, 10.474, 6.248], [4.79, 7.314, 11.679], [5.449, 0.636, 6.582], [6.545, 5.991, 6.521], [4.32, 5.7, 11.546], [3.738, 6.014, 6.244], [5.057, 3.62, 7.996], [6.568, 3.921, 10.178], [7.717, 6.801, 5.765], [5.443, 2.107, 5.902], [2.614, 6.814, 5.411], [1.752, 9.341, 5.877], [2.194, 7.214, 9.991], [5.653, 4.68, 9.059], [9.348, 0.839, 7.22], [1.266, 7.563, 7.604], [8.602, 7.025, 9.803], [9.539, 5.99, 7.209], [3.376, 6.123, 7.829], [5.404, 9.578, 12.715], [9.212, 5.717, 10.529], [9.103, 8.836, 6.35], [5.447, 8.737, 11.361], [0.149, 1.827, 9.393], [10.342, 3.314, 7.249], [9.41, 3.599, 14.886], [6.874, 4.248, 11.744], [9.23, 7.217, 6.165], [3.529, 2.393, 11.397], [9.51, 8.534, 14.314], [4.586, 5.509, 9.94], [9.258, 4.568, 9.386], [0.506, 1.913, 11.031], [4.172, 0.146, 9.207], [1.547, 6.86, 11.42], [8.284, 5.108, 11.749], [0.153, 6.001, 11.259], [1.152, 8.307, 12.026], [0.046, 9.466, 11.71], [7.96, 9.428, 8.445], [1.961, 2.577, 11.199], [0.756, 0.368, 11.507], [6.523, 4.466, 5.953], [3.907, 4.44, 5.816], [3.986, 0.092, 6.062], [8.254, 8.626, 9.835], [1.427, 7.761, 5.987], [8.323, 10.082, 7.018], [5.737, 5.217, 12.461], [2.735, 6.067, 12.187], [5.176, 6.732, 6.054], [1.083, 5.178, 8.64], [6.45, 5.825, 8.171], [5.37, 0.556, 8.201], [9.285, 3.92, 16.884], [8.854, 7.72, 18.014], [7.471, 4.243, 20.942], [7.558, 10.227, 16.937], [5.118, 9.34, 17.495], [9.295, 5.446, 19.097], [7.472, 8.024, 22.321], [0.476, 6.777, 20.74], [3.972, 4.249, 20.952], [5.722, 5.359, 21.225], [3.97, 8.027, 22.327], [4.228, 5.662, 16.794], [5.722, 0.115, 21.234], [0.472, 4.248, 20.951], [9.221, 1.478, 22.714], [5.721, 3.442, 15.191], [2.22, 1.483, 22.721], [3.971, 2.779, 22.345], [5.722, 1.48, 22.712], [0.381, 6.641, 18.572], [7.463, 6.392, 18.579], [5.67, 5.349, 19.111], [2.222, 9.175, 22.758], [2.221, 3.927, 22.764], [0.653, 3.252, 17.396], [0.578, 0.455, 17.149], [9.218, 3.923, 22.763], [0.474, 9.502, 20.942], [3.964, 1.53, 20.758], [3.509, 8.35, 18.052], [2.22, 6.732, 22.705], [9.077, 2.765, 18.768], [7.47, 1.525, 20.756], [3.558, 0.246, 16.992], [2.398, 8.289, 15.047], [5.875, 2.627, 18.43], [7.462, 5.049, 17.085], [1.854, 10.235, 15.686], [9.252, 0.226, 19.028], [3.96, 6.778, 20.741], [9.607, 9.45, 17.449], [0.473, 8.025, 22.326], [5.724, 9.171, 22.753], [2.222, 0.121, 21.239], [7.472, 9.498, 20.935], [5.985, 7.709, 18.191], [7.936, 2.387, 16.642], [3.97, 9.502, 20.942], [3.992, 1.606, 18.54], [0.471, 2.778, 22.346], [7.536, 1.513, 18.394], [9.223, 6.728, 22.693], [0.378, 1.76, 18.65], [9.222, 5.359, 21.225], [2.221, 5.365, 21.23], [4.039, 6.527, 18.545], [5.627, 0.183, 18.953], [5.725, 3.925, 22.764], [0.754, 8.522, 18.159], [2.204, 0.78, 19.194], [5.72, 6.731, 22.692], [0.473, 1.53, 20.759], [7.471, 2.776, 22.342], [2.188, 5.777, 19.046], [1.718, 4.638, 14.63], [9.22, 9.168, 22.751], [0.352, 5.939, 16.696], [1.306, 6.492, 15.034], [9.223, 0.115, 21.234], [5.574, 9.306, 15.546], [7.47, 6.772, 20.738], [5.468, 4.098, 16.996], [4.386, 8.668, 14.07], [4.88, 3.542, 13.47], [0.742, 2.876, 14.053], [10.369, 9.272, 15.504], [7.563, 2.624, 14.703], [9.425, 4.226, 13.002], [2.21, 9.555, 18.422], [3.625, 3.15, 17.459], [1.623, 1.173, 14.534], [5.949, 0.892, 12.868], [7.146, 0.696, 14.414], [9.55, 9.433, 12.986], [2.201, 3.984, 16.56], [4.229, 1.774, 12.726]]}, "structure_after_r2SCAN": {"cell_angstrom": [10.5, 10.5, 28.0], "elements": "O O Si Si Si Si O Si O O O Si O O O O O O O O Si Si Si Si O O O O O O O Si O O O O O O Si O Si O O O Si Si Si Si O O Si Si Si O O O Si O O O O O O Si Si Si O O O O O O Hf O O O Hf O Hf O O Hf Hf O Hf O O O O Hf O Hf Hf O O O O O O O O O O O O O O O O Hf O O Hf Hf O Hf O O O O Hf Hf Hf O Hf Hf Hf Hf O O O O O O Hf O O O O Hf Hf O O Hf Li Mg Mg O Mg Li Li O O Mg O O Li O", "tags": "01000011111001110101001001000010001001101101101111101111101100010011000011211122222122212221112211222121211111121222211212121221121122211211212111111111111111", "positions_angstrom": [[1.488, 1.186, 7.035], [3.925, 1.498, 10.077], [5.208, 3.607, 6.379], [2.001, 6.512, 8.6], [0.108, 1.765, 7.73], [2.524, 10.424, 6.809], [10.089, 2.612, 12.149], [6.944, 9.698, 15.21], [3.896, 3.945, 11.639], [9.627, 9.195, 10.378], [6.842, 2.881, 12.675], [10.142, 4.735, 8.029], [2.964, 9.984, 8.328], [6.982, 8.71, 10.814], [4.6, 9.431, 10.147], [7.863, 8.438, 14.709], [0.076, 7.246, 5.236], [10.011, 6.859, 13.989], [6.92, 10.474, 6.248], [4.763, 7.291, 11.708], [5.449, 0.636, 6.582], [6.545, 5.991, 6.521], [4.291, 5.676, 11.537], [3.738, 6.014, 6.244], [5.057, 3.62, 7.996], [6.549, 3.902, 10.176], [7.717, 6.801, 5.765], [5.443, 2.107, 5.902], [2.614, 6.814, 5.411], [1.752, 9.341, 5.877], [2.207, 7.192, 9.998], [5.653, 4.68, 9.059], [9.348, 0.839, 7.22], [1.266, 7.563, 7.604], [8.559, 6.989, 9.799], [9.539, 5.99, 7.209], [3.376, 6.123, 7.829], [5.343, 9.559, 12.671], [9.187, 5.69, 10.528], [9.103, 8.836, 6.35], [5.426, 8.706, 11.332], [0.124, 1.802, 9.382], [10.342, 3.314, 7.249], [9.294, 3.433, 14.88], [6.837, 4.211, 11.744], [9.23, 7.217, 6.165], [3.461, 2.392, 11.368], [9.404, 8.344, 14.203], [4.6, 5.531, 9.936], [9.254, 4.548, 9.381], [0.457, 1.87, 11.013], [4.172, 0.146, 9.207], [1.531, 6.839, 11.41], [8.254, 5.067, 11.746], [0.132, 6.0, 11.228], [1.159, 8.29, 12.013], [0.033, 9.423, 11.686], [7.96, 9.428, 8.445], [1.893, 2.571, 11.191], [0.735, 0.329, 11.483], [6.523, 4.466, 5.953], [3.907, 4.44, 5.816], [3.986, 0.092, 6.062], [8.236, 8.595, 9.819], [1.427, 7.761, 5.987], [8.323, 10.082, 7.018], [5.692, 5.17, 12.466], [2.709, 6.046, 12.197], [5.176, 6.732, 6.054], [1.083, 5.178, 8.64], [6.45, 5.825, 8.171], [5.37, 0.556, 8.201], [9.112, 3.692, 16.884], [8.7, 7.444, 17.862], [7.293, 3.973, 20.844], [7.416, 9.977, 16.817], [4.96, 9.097, 17.356], [9.125, 5.183, 18.979], [7.294, 7.754, 22.223], [0.299, 6.507, 20.642], [3.794, 3.978, 20.854], [5.544, 5.089, 21.127], [3.792, 7.757, 22.229], [4.016, 5.417, 16.716], [5.544, -0.155, 21.136], [0.294, 3.978, 20.853], [9.044, 1.208, 22.616], [5.6, 3.237, 15.159], [2.043, 1.213, 22.623], [3.794, 2.509, 22.247], [5.544, 1.21, 22.613], [0.213, 6.404, 18.479], [7.289, 6.164, 18.479], [5.489, 5.104, 19.012], [2.044, 8.905, 22.66], [2.044, 3.657, 22.666], [0.495, 3.033, 17.36], [0.423, 0.209, 17.054], [9.04, 3.653, 22.665], [0.297, 9.232, 20.843], [3.786, 1.26, 20.66], [3.341, 8.122, 17.929], [2.042, 6.462, 22.607], [8.909, 2.5, 18.722], [7.292, 1.255, 20.658], [3.412, 0.021, 16.878], [2.282, 8.087, 14.949], [5.716, 2.361, 18.331], [7.28, 4.812, 17.019], [1.712, 10.02, 15.586], [9.079, -0.038, 18.938], [3.782, 6.508, 20.643], [9.454, 9.194, 17.363], [0.296, 7.755, 22.228], [5.546, 8.901, 22.655], [2.044, -0.149, 21.141], [7.294, 9.228, 20.837], [5.808, 7.469, 18.086], [7.814, 2.149, 16.585], [3.792, 9.232, 20.844], [3.831, 1.342, 18.443], [0.294, 2.508, 22.248], [7.379, 1.248, 18.301], [9.045, 6.458, 22.595], [0.213, 1.502, 18.559], [9.044, 5.089, 21.127], [2.043, 5.095, 21.132], [3.856, 6.307, 18.453], [5.466, -0.094, 18.846], [5.547, 3.655, 22.666], [0.567, 8.3, 18.161], [2.036, 0.523, 19.1], [5.542, 6.461, 22.594], [0.296, 1.26, 20.661], [7.294, 2.506, 22.244], [2.018, 5.531, 18.963], [1.641, 4.443, 14.538], [9.042, 8.898, 22.653], [0.294, 5.755, 16.598], [1.202, 6.292, 14.914], [9.045, -0.155, 21.136], [5.444, 9.091, 15.413], [7.292, 6.501, 20.64], [5.282, 3.868, 16.957], [4.295, 8.474, 13.894], [4.774, 3.517, 13.46], [0.619, 2.7, 14.024], [10.244, 9.0, 15.45], [7.461, 2.466, 14.664], [9.305, 4.091, 13.013], [2.039, 9.329, 18.293], [3.445, 2.914, 17.42], [1.477, 0.968, 14.46], [5.845, 0.872, 12.831], [7.038, 0.544, 14.353], [9.526, 9.346, 12.952], [2.037, 3.841, 16.544], [4.138, 1.771, 12.705]]}, "run_times": ["melt and quench of 2 cells with the learned potential PET-MAD, 64 runs (158 atoms): 2,810 to 4,881 s each on 4 vCPUs (AMD EPYC, Intel Xeon).", "r²SCAN relaxation, 128 runs (158 atoms): 86 to 916 s each on 16 vCPUs (AMD EPYC, Intel Xeon).", "HSE06 single point, 4 runs (158 atoms): 367 to 1,049 s each on 16 vCPUs (AMD EPYC, Intel Xeon)."]}